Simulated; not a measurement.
{"formula": "Nb6VW", "space_group": "Amm2", "property": "altermagnetism and spin splitting", "method": {"name": "r²SCAN", "program": "dft", "known_error": "Its classing of a given order agreed with a second analysis for all 137 antiferromagnets in our tests, so it is as sure as the calculated order and structure."}, "notes": ["The values leave out spin–orbit coupling.", "The remaining notes are on the crystal's structure and ground state.", "r²SCAN can give a metal moments that are too large, or that the real one lacks, and can choose the wrong order."], "values": {"is_altermagnet": false, "largest_spin_moment_within_a_sphere_μB": 1.61}, "structure": {"cell": {"a": 4.578, "b": 6.512, "c": 9.278}, "sites": [["Nb", "2a", 0, 0, 0], ["Nb", "2b", 0.5, 0, 0.2535], ["Nb", "4d", 0, 0.2461, 0.7508], ["Nb", "4e", 0.5, 0.2483, 0.5006], ["V", "2a", 0, 0, 0.5014], ["W", "2b", 0.5, 0, 0.7479]], "relaxed_in": "r²SCAN", "starting_structure": "a calculated one from the Alexandria database"}, "ground_state": {"method": "r²SCAN", "program": "dft", "energy_above_hull_meV_per_atom": 38, "magnetic_order": "antiferromagnetic"}, "notes_on_the_results": {"notes": ["In the calculated order, spins are parallel out to 4.58 Å, and opposed in half of the V–V pairs at 5.67 Å and in all at 6.51 Å. The real crystal's pattern can be another.", "It isn't an altermagnet, since a translation takes one spin's atoms to the other's, which makes the two spins' bands the same at every k-point. None of the orders that were searched is one."]}}